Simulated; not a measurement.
{"formula": "CaRh2Sn2", "space_group": "I4/mmm", "property": "band gap", "method": {"name": "HSE06, without phonons or spin–orbit coupling", "program": "dft", "known_error": "In our tests HSE06 closed several narrow gaps, of up to 0.3 eV, and an optical one of 0.75 eV. A zero can also be false where the real crystal has a lower symmetry."}, "caution": "The crystal's structure or ground state is in some doubt; see the notes after the results.", "structure": {"cell": {"a": 4.369, "c": 11.359}, "sites": [["Ca", "2a", 0, 0, 0], ["Rh", "4d", 0, 0.5, 0.25], ["Sn", "4e", 0, 0, 0.3717]], "relaxed_in": "r²SCAN", "starting_structure": "a calculated one from the Open Quantum Materials Database"}, "values": {"band_gap_eV": 0.0, "band_gap_with_spin_orbit_eV": null}, "ground_state": {"method": "r²SCAN", "program": "dft", "energy_above_hull_meV_per_atom": 21, "band_gap_eV": 0.0, "band_gap_with_spin_orbit_eV": 0.0, "magnetic_order": "none"}, "notes_on_the_results": {"notes": ["HSE06 with spin–orbit coupling wasn't run, since so plain a metal would have no gap with it either.", "The remaining notes are on the crystal's structure and ground state.", "The crystal lies 21 meV per atom above another structure of this formula, one from Alexandria in space group P4/nmm."]}, "run_times": {"this_property": ["HSE06 single point with band energies (5 atoms, 147 k-points, bands at 5 k-points): 14 s on 16 vCPUs (AMD EPYC)."]}}